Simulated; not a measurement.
{"formula": "Tm5Sb3", "space_group": "Pnma", "property": "electric field gradients and quadrupole couplings", "method": {"name": "r²SCAN+rVV10", "program": "our DFT code", "known_error": "In our tests on 74 crystals, 83 quadrupole couplings of various elements lay typically 10% from the measured ones, and within 25% four times in five, though small ones can be far off."}, "notes": ["The gradients are for atoms at rest. Vzz is the tensor's principal value of largest size. A coupling is the size of eQVzz/h, for the isotope's tabulated quadrupole moment Q (Stone, IAEA, INDC(NDS)-0833, 2021). A site's number counts its element's sites in the structure's order.", "Spin–orbit coupling is left out, which can move the gradients at and beside Sb. In our tests it moved some heavy elements' by next to nothing, and Bi's in Bi₂Se₃ by over half.", "In our tests on five metals of lanthanides with 4f in the core, each relaxed in both codes, our DFT code's and VASP's gradients at atoms other than the lanthanide and Pt differed by up to a quarter, and small ones and their asymmetries by more.", "Any hyperfine field from the 4f moments of Tm is left out.", "The remaining notes are on the crystal's structure and ground state.", "Tm is calculated as trivalent, with its 4f electrons held in the core, so their moment and levels are left out. Its PAW file is pslibrary's, regenerated with an added f projector that was set by agreement with VASP.", "The ground state's values with spin–orbit coupling are our DFT code's without it, plus the changes that VASP finds in r²SCAN, since our DFT code can't add it with our PAW files that hold 4f electrons in the core."], "caution": "Some of these results are doubtful; see the notes after them.", "values": {"sites": {"Tm1": {"Vzz_1e21_V_per_m2": null}, "Tm2": {"Vzz_1e21_V_per_m2": null}, "Tm3": {"Vzz_1e21_V_per_m2": null}, "Tm4": {"Vzz_1e21_V_per_m2": null}, "Sb1": {"Vzz_1e21_V_per_m2": 6.71, "asymmetry": 0.29, "Vzz_axis": "at 84° to its shortest bond (to Tm)", "isotope": "121Sb", "quadrupole_coupling_size_MHz": 88.1, "highest_NQR_line_MHz": 26.0}, "Sb2": {"Vzz_1e21_V_per_m2": 4.61, "asymmetry": 0.77, "Vzz_axis": "at 87° to its shortest bond (to Tm)", "isotope": "121Sb", "quadrupole_coupling_size_MHz": 60.5, "highest_NQR_line_MHz": 16.6}}}, "structure": {"cell": {"a": 11.601, "b": 9.085, "c": 7.969}, "sites": [["Tm", "4c", 0.0048, 0.25, 0.0239], ["Tm", "4c", 0.2276, 0.25, 0.3271], ["Tm", "4c", 0.2911, 0.25, 0.8428], ["Tm", "8d", 0.0661, 0.0597, 0.6909], ["Sb", "4c", 0.4754, 0.25, 0.0967], ["Sb", "8d", 0.1745, 0.5088, 0.0631]], "relaxed_in": "r²SCAN+rVV10", "starting_structure": "a measured one from the Crystallography Open Database"}, "ground_state": {"method": "r²SCAN+rVV10", "program": "our DFT code", "energy_above_hull_meV_per_atom": 0, "magnetic_order_without_4f_moments": "none"}, "notes_on_the_results": {"notes": ["In 10²¹ V/m², Vzz comes out as −8.89 (asymmetry 0.89) at Tm1, +4.94 (asymmetry 0.66) at Tm2, −17.7 (asymmetry 0.47) at Tm3 and −16.6 (asymmetry 0.50) at Tm4. That isn't given as a value, since the 4f electrons are frozen as a round shell, which leaves out their own gradient.", "By Löwdin's projections, Sb1's p orbital along the axis of Vzz holds 1.25 electrons, and the two across it 1.29 each on average; Sb2's p orbital along the axis of Vzz holds 1.26 electrons, and the two across it 1.28 each on average. These counts move charge from anions to cations, so they compare only between sites with like neighbours, and to about 0.03 electron. In our tests an imbalance of under 0.2 electron followed the gradient poorly.", "Where the asymmetry is near 1, Vzz's sign and axis say little."]}, "run_times": {"this_property": ["Our DFT code, r²SCAN+rVV10 single point with electric field gradients, 2 runs (32 atoms): 36 s (72 k-points) and 46 s (120 k-points) on 16 vCPUs (AMD EPYC).", "Our DFT code, r²SCAN+rVV10 single point (32 atoms, 120 k-points): 72 s on 16 vCPUs (AMD EPYC).", "Together these used 41 vCPU-minutes."]}}